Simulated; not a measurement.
{"formula": "Ba3LaRuIrO9", "space_group": "P6_3mc", "property": "effective masses", "method": {"name": "r²SCAN without spin–orbit coupling or phonons, as the bare bands' conductivity masses, averaged over each edge's carriers at 300 K", "program": "The DFT code and BoltzTraP2 26.3.1", "known_error": "We have no test on magnets or on bands as narrow as its electrons' and holes', whose masses depend strongly on the functional, and whose real carriers often hop as small polarons."}, "notes": ["A carrier's mass is the harmonic mean over directions.", "The distance to the next band is the least at one k-point, among the states within 0.1 eV of the edge.", "The masses are averaged over magnetic domains.", "Spin–orbit coupling on its heavy atoms can change the masses markedly.", "The moments are held in their order, which a real crystal may have lost at 300 K. Another order, even of nearly the same energy, can halve or double a heavy mass.", "The remaining notes are on the crystal's structure and ground state.", "The magnetic orders were compared without spin–orbit coupling, which is strong on Ru, and can change which is lowest.", "r²SCAN can choose the wrong magnetic order, or give one to a crystal that really has none."], "caution": "Some of these results are doubtful; see the notes after them.", "values": {"electron_mass_mₑ": 4.9, "electron_masses_by_direction_mₑ": {"in the ab plane": 3.4, "along c": 41}, "electron_density_of_states_mass_mₑ": 5.9, "effective_density_of_conduction_states_at_300_K_per_cm3": 3.6e+20, "distance_to_the_next_conduction_band_of_its_spin_eV": 0.0, "hole_mass_mₑ": 4.1, "hole_masses_by_direction_mₑ": {"in the ab plane": 3.1, "along c": 12}, "hole_density_of_states_mass_mₑ": 6.1, "effective_density_of_valence_states_at_300_K_per_cm3": 3.7e+20, "distance_to_the_next_valence_band_of_its_spin_eV": 0.0}, "structure": {"cell": {"a": 5.953, "c": 15.048}, "sites": [["Ba", "2a", 0, 0, 0], ["Ba", "2b", "1/3", "2/3", 0.1397], ["Ba", "2b", "1/3", "2/3", 0.8528], ["La", "2a", 0, 0, 0.2476], ["Ru", "2b", "1/3", "2/3", 0.4169], ["Ir", "2b", "1/3", "2/3", 0.5815], ["O", "6c", 0.1795, 0.8205, 0.3466], ["O", "6c", 0.1788, 0.8212, 0.6566], ["O", "6c", 0.4915, 0.5085, 0.4974]], "relaxed_in": "r²SCAN", "starting_structure": "a calculated one from the Materials Project"}, "ground_state": {"method": "r²SCAN", "program": "dft", "energy_above_hull_meV_per_atom": 3, "magnetic_order": "antiferromagnetic"}, "notes_on_the_results": {"notes": ["Two bands of one spin meet at the valence top.", "The gap of these bands, 0.26 eV, is well under HSE06's, 1.36, but HSE06 can overstate the gaps of such compounds, so either may be the nearer.", "The real crystal may be a metal, without these band edges.", "The magnetic cell is twice as large as the crystal's primitive cell. That folds the bands, so the next band can be the same one, brought from another wavevector.", "The remaining notes are on the crystal's structure and ground state.", "The ground state's band edges weren't searched for again with spin–orbit coupling, so its gap with that may be too wide.", "Without a U, the gap in r²SCAN of a compound with moments on an open d shell can be several times too narrow."]}, "run_times": {"this_property": ["r²SCAN single point with band energies, 7 runs (60 atoms, 72 k-points, spin-polarised): from 2.8 min (bands at 18 k-points) to 12 min (bands at 160 k-points) on 16 vCPUs (AMD EPYC), summing to 59 min.", "BoltzTraP2, band interpolation and Boltzmann transport (60 atoms, 30 bands, 231 irreducible k-points): 5 s on 4 vCPUs (AMD EPYC).", "Together these used 16 vCPU-hours."]}}